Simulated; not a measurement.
{"formula": "Y3CuSnS7", "space_group": "P6_3", "property": "vacancy", "of": {"defect": "Sn vacancy", "charge": 0}, "method": {"name": "r²SCAN supercell, relaxed in a fixed cell", "program": "dft", "known_error": "In 25 pure metals the vacancy's energy was 0.3 eV from the measured one on average and up to 1.1 eV off, and five vacancies other than O's in compounds with a gap were 0.2 to 1.1 eV too low; no alloy or metallic compound was checked, and of magnetic compounds only two oxides, whose O vacancies were 0.3 and 0.9 eV too high."}, "notes": ["It is in a supercell of 72 atoms that repeats every 11.6 Å.", "In the compound the chemical potential of Sn is at most its element's, and wherever it is lower, the vacancy costs less by as much.", "Only the neutral defect was calculated, though in a crystal with a gap a charged one may cost less.", "The values leave out spin–orbit coupling.", "The remaining notes are on the crystal's structure and ground state.", "r²SCAN puts Cu's and Ag's filled d levels too high, so such a compound's gap is typically 0.6 to 1.1 eV too narrow, and can close."], "caution": "Some of these results are doubtful; see the notes after them.", "values": {"formation_energy_with_its_atom_put_in_its_element_eV": 3.36, "element_as": "grey Sn (space group Fd-3m)", "change_of_net_moment_muB": 0.0}, "structure": {"cell": {"a": 9.736, "c": 6.259}, "sites": [["Y", "6c", 0.1526, 0.3602, 0], ["Cu", "2a", 0, 0, 0.3847], ["Sn", "2b", "1/3", "2/3", 0.5648], ["S", "2b", "1/3", "2/3", 0.184], ["S", "6c", 0.0831, 0.5612, 0.7449], ["S", "6c", 0.1161, 0.2607, 0.4173]], "relaxed_in": "r²SCAN", "starting_structure": "a calculated one from the Materials Project"}, "ground_state": {"method": "r²SCAN", "program": "dft", "energy_above_hull_meV_per_atom": 15, "magnetic_order": "none"}, "notes_on_the_results": {"notes": ["With no atom moved, it would take 6.52 eV in a run without spin, and perhaps far less with spin.", "Relaxing moves the nearest atoms: 4 S by between 1.64 Å inwards and 0.09 Å outwards. The distances that shorten by 0.4 Å or more, to under 3.6 Å, are 2 S–S from 3.67 to 2.09 Å, 1 S–S from 4.10 to 3.15 Å and 1 S–S from 3.67 to 3.25 Å.", "The crystal's gap in r²SCAN is 1.84 eV, and the vacancy leaves no level deep in it, and no free electrons or holes. Its filled levels lie up to about 0.1 eV above the valence band.", "A learned potential (PET-OMat) gave DFT its first guess. It also pushed the atoms around this vacancy to look for other minima, and the lowest that it reached in that way led DFT to a higher form. Five further starting structures for DFT had a new bond or two between the vacancy's anions, or one anion moved into the empty site. One of the second kind gave the lowest form. Also relaxed: the same site from a pushed guess, 0.57 eV higher (its largest move is S's 1.03 Å and its shortest new contact is S–S at 2.10 Å); the same site from a starting structure with an anion in the empty site, 0.86 eV higher (its largest move is S's 2.12 Å, its shortest new contact is S–S at 2.08 Å and its highest filled level lies about 0.5 eV above the valence band); the same site from a starting structure with bonded anions, 1.14 eV higher (its largest move is S's 1.21 Å and its shortest new contact is S–S at 2.11 Å); the same site from a starting structure with bonded anions, 1.54 eV higher; the same site from the undistorted crystal, 2.03 eV higher."]}, "run_times": {"this_property": ["The learned potential PET-OMat, relaxations of a supercell with a vacancy (71 atoms, 1 defect position): 60 s on 16 vCPUs (AMD EPYC).", "r²SCAN relaxation in a fixed cell, 10 runs (4 k-points): from 25 s (71 atoms, 7 steps) to 1.9 min (71 atoms, 16 steps) on 16 vCPUs, summing to 12 min.", "r²SCAN single point, 19 runs (71 atoms): from 14 s (4 k-points, spin-polarised) to 2.5 min (3×3×3 k-mesh) on 16 vCPUs, summing to 17 min.", "r²SCAN single point, 3 runs: from 15 s (24 atoms, 12 k-points) to 54 s (24 atoms, 81 k-points) on 4 vCPUs (Intel Xeon), summing to 2.0 min.", "Together these used 8.0 vCPU-hours.", "Its runs, timed or not, include those on the perfect crystal, but not any shared ones behind its element's energy."]}}